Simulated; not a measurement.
{"formula": "Sc5Nb", "space_group": "Cmmm", "property": "orbital make-up of the electronic states", "method": {"name": "r²SCAN, with Löwdin's projections of the states", "program": "our DFT code", "known_error": "In our tests on 61 crystals, our DFT code and VASP agreed within 0.05 eV on a centre and 1 point on a share nine times in ten, but another choice of orbitals often changes a share by 10 to 60% of itself, and typically moves a centre by 0.1 eV, or by 0.3 for an early metal's d and 0.7 for a metal's p."}, "notes": ["Our DFT code projects the states on free atoms' orbitals, made orthogonal by Löwdin's method, and our own script averages over energy, so counts and shares are approximate.", "A shell's centre is the mean energy of the middle 80% of its filled states, over all its element's atoms, and its marks are the means around their 10% and 90% points. Its count includes its share of the bonds, so a formally empty shell has one too.", "Energies are from the Fermi level, and states are counted down to −17 eV. A shell may have gaps between its marks, so its centre is a mean and needn't be a level. Weight in a distant band can pull a mark far out, and the centre too.", "Densities of states are of both spins, and are converged to about 5%, except beside narrow peaks and in dips. Those at the Fermi level are averaged over about 0.1 eV, so beside a steep edge they take in its tail.", "The rest of the states lies in shells that aren't named, such as most elements' outer s, or in no orbital, as between the atoms. Most metals' empty p shells aren't projected on, so their neighbours' counts and shares take in part of that weight.", "The d shell of Sc is wide enough to take in part of the neighbours' states, so its weight in the filled states and at the Fermi level can be too high."], "caution": "The crystal's structure or ground state is in some doubt; see the notes after the results.", "values": {"filled_shells": {"Sc 3d": {"electrons_per_atom": 1.8, "centre_eV": -1.05, "lower_mark_eV": -2.2, "upper_mark_eV": -0.2}, "Nb 4d": {"electrons_per_atom": 4.6, "centre_eV": -1.15, "lower_mark_eV": -2.2, "upper_mark_eV": -0.4}}, "states_at_the_fermi_level_per_eV_per_atom": 1.09, "mean_states_per_eV_per_atom_in_ranges_from_the_fermi_level": {"−1.5 to 0 eV": 1.24, "−0.3 to 0 eV": 1.1, "0 to 0.3 eV": 1.25, "0 to 1.5 eV": 1.52}, "shares_at_the_fermi_level_percent": {"Sc 3d": 70, "Nb 4d": 9, "the rest": 20}, "states_at_the_fermi_level_per_eV_per_atom_of_its_element": {"Sc 3d": 0.92, "Nb 4d": 0.6}}, "structure": {"cell": {"a": 4.536, "b": 13.554, "c": 4.544}, "sites": [["Sc", "2a", 0, 0, 0], ["Sc", "4i", 0, 0.3418, 0], ["Sc", "4j", 0, 0.1563, 0.5], ["Nb", "2c", 0.5, 0, 0.5]], "relaxed_in": "r²SCAN", "starting_structure": "a calculated one from the Alexandria database"}, "ground_state": {"method": "r²SCAN", "program": "our DFT code", "energy_above_hull_meV_per_atom": 118, "magnetic_order": "ferrimagnetic", "kind_of_order_is_decided_in_this_method": false}, "notes_on_the_results": {"notes": ["Within 1.5 eV of the Fermi level the density of states, per eV and atom and averaged over about 0.1 eV, is highest (1.98) at +0.60 eV. Within 1.5 eV of the Fermi level it is lowest (0.90) at −1.35 eV.", "The remaining notes are on the crystal's structure and ground state.", "The magnetic order is undecided, since the lowest states are too close to rank with confidence. DFT often gives a metal weak moments that the real one lacks, so this one's may not be real."]}, "run_times": {"this_property": ["Our DFT code, r²SCAN single point with density of states (6 atoms, 8×8×8 k-mesh, 15×15×15 k-mesh for the density of states, spin-polarised): 47 s on 16 vCPUs (AMD EPYC)."]}}